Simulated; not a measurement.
{"formula": "Ca2LaNi8Pt", "space_group": "R-3m", "property": "magnetic ground state among collinear orders", "method": {"name": "r²SCAN", "program": "dft", "known_error": "On metals of V to Ni other than oxides and halides in our tests, it told rightly whether a magnet has a net moment or is an antiferromagnet in 82 of 96, made strong magnets' net moments 14% too large on average, and gave moments to 13 of 22 that have no magnetic order. Its competing phases and elements may have used any of our builds. Put on one zero, their energies agreed within 0.13 meV per atom in nine of ten, but about one magnetic run in fifty ended in another state."}, "notes": ["The moments are spins alone, and a site's is that within a sphere whose radius is about 0.4 of its atom's shortest bond.", "A label such as Ni1 counts that element's sites, in the structure's order.", "The values with spin–orbit coupling rest on a further run, with no atom moved and the spins started along c. All the others leave it out.", "Moments that are too large can reverse the polarisation's sign, as they do in iron.", "In our tests r²SCAN made most magnetic metals' net moments too large, a few by over half. A weak moment can be several times too large, and even a large one may not be real."], "caution": "Some of these results are doubtful; see the notes after them.", "structure": {"cell": {"a": 5.006, "c": 24.791}, "sites": [["Ca", "6c", 0, 0, 0.1408], ["La", "3a", 0, 0, 0], ["Ni", "6c", 0, 0, 0.3326], ["Ni", "18h", 0.1663, 0.8337, 0.2544], ["Pt", "3b", 0, 0, 0.5]], "relaxed_in": "r²SCAN", "starting_structure": "a calculated one from the Open Quantum Materials Database"}, "values": {"magnetic_order": "ferromagnetic", "kind_of_order_is_decided_in_this_method": false, "net_moment_μB_per_formula_unit": 2.36, "magnetisation_T": 0.15, "site_moments_μB": {"Ca": -0.04, "La": -0.07, "Ni1": 0.37, "Ni2": 0.39, "Pt": 0.04}, "spin_polarisation_at_fermi_level_percent": -43, "with_spin_orbit": {"sizes_of_spin_moments_μB": {"Ni": 0.39}, "net_spin_moment_μB_per_formula_unit": 2.45}, "without_it_on_the_same_k_points": {"sizes_of_spin_moments_μB": {"Ni": 0.4}, "net_spin_moment_μB_per_formula_unit": 2.47}, "list_of_orders": [{"order": "parallel spins", "energy_meV_per_magnetic_atom": 0}, {"order": "spins opposed in none of the Ni1–Ni2 pairs at 2.45 Å, none of the Ni1–Ni1 pairs at 2.89 Å, none of the Ni2–Ni2 pairs at 3.91 Å, all at 4.59 Å and none at 5.01 Å", "energy_meV_per_magnetic_atom": 2.6}, {"order": "spins opposed in all of the Ni2–Ni2 pairs at 3.91 Å, none at 4.59 Å and none at 5.01 Å (0.3 μB on only 3/4 of the Ni)", "energy_meV_per_magnetic_atom": 16.9}]}, "ground_state": {"method": "r²SCAN", "program": "dft", "energy_above_hull_meV_per_atom": 7}, "notes_on_the_results": {"notes": ["By their coarse meshes of k-points, the list's energies can be several meV off.", "The polarisation is averaged over about 0.1 eV, and is negative since it favours the minority spin.", "The magnetic order is undecided, since the lowest states are too close to rank with confidence. One of them has opposed spins and no net moment, and the values are for another. DFT often gives a metal weak moments that the real one lacks, so this one's may not be real.", "This is the lowest state found from 33 collinear starts. The list's distances and energies, per Ni, are from rougher runs with fewer k-points, on the structure relaxed from parallel spins. With the two compared states relaxed and with the full k-points, the best other state lies 1.6 meV per Ni higher. The list leaves out further states, from +19.7 up."]}}